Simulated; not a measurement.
{"film": "amorphous In–Ga–Zn oxide (In:Ga:Zn = 1:1:4)", "defect": "one H in an oxygen vacancy", "method": "Plane-wave PAW DFT in VASP 6.6.1, with the potentials In_d, Ga_d_GW, Zn, O and H, at 450 eV, in a periodic amorphous cell of about 72 metal atoms, made self-consistent at the one k-point (¼, ¼, ¼). Each run begins with a rough one in PBEsol, which in a charged cell gives a BRMIX warning, as it starts from neutral atoms. Every run is a single point at a structure that r²SCAN relaxed in our DFT code, in a cell that a learned potential had quenched. A defect's structure is a minimum from a search about one site. It needn't be the lowest there, nor its charge the stable one. The cell has one defect for about 100 O, and a uniform background cancels any charge. Its O are matched to the perfect film's by the least movement, which also names any vacant site, and a distance from the defect is from the nearest of that site and its H. r²SCAN and LAK are meta-GGAs, and HSE06 is a screened hybrid. A quadrupole coupling, as NMR sees it, is C_Q = eQV_zz/h, where V_zz is the largest principal value in size of the electric field gradient at the nucleus, with the atoms at rest and no spin. η is that tensor's asymmetry, from 0 to 1, and near 1 the sign of C_Q means little. Q is 2.85783 for ²H, −25.58 for ¹⁷O, 772 for ¹¹⁵In, 107 for ⁷¹Ga and 122 for ⁶⁷Zn, in mb (Pyykkö, Mol. Phys. 116, 1328, 2018), the last good to 8%. The cores are frozen, so their polarisation is left out. The atoms described are any H, any hydroxyl's O, the nearest metal to any H on metal and, where electrons are trapped, the nearby metal or pair of metals whose spheres gain most s electrons in r²SCAN. Beside an H, those must also match the metals that hold the electrons in our DFT code. If that leaves no O or no metal, the most changed one is added, which is that within 4 Å whose 1s level the defect moves most, up or down. In, Ga and Zn count as bonded to O within 2.65, 2.35 and 2.5 Å, and to H within 2.45, 2.2 and 2.25, and H to O within 1.3.", "film's_making": "The film is modelled by 6 cubic, periodic and stoichiometric cells of 156 atoms, with no surface and no hydrogen of their own. A learned potential cooled each from a melt, at 10 K/ps from 1,900 to 700 K, at no pressure. 2 more of this film's cells were dropped for beginning to crystallise. r²SCAN relaxed the cells to zero pressure, though a cube keeps a shear stress of about 1 GPa, and aged them: it put a vacancy (neutral, and +2) or a proton at each O, or a hydride beside each metal atom, relaxed, undid that and relaxed again, and kept any form that was over 0.04 eV lower with no O–O or metal–metal bond. A wider search can still find lower ones. A sputtered or ALD film isn't made so, and its structure may differ.", "known_errors": "Against PySCF's r²SCAN with all electrons in 11 small molecules, the gradients at In, Ga and Zn were on average 10 to 12% too small with the usual potentials, and 2 to 4% with semicore ones, which free the next s and p shells. With either they were about 4% too small at O, and 3% too large at H. In four cells of amorphous InGaZnO₄, semicore potentials raised In's by 10%, Ga's by 9% and Zn's by 4%. No value here is corrected for that. In five defects' cells with the usual potentials, a cutoff of 600 eV or four k-points moved an element's in r²SCAN by under 1% on average. No larger cell was tried, and no second code has repeated a film.", "lab_check": "Against seven measured couplings of Zn, Ga and O in crystalline oxides and hydroxides, r²SCAN's median miss was 20%, which misses our bar of 15%, LAK's 20% and HSE06's 18%. r²SCAN's were 20 to 26% too small at three Ga, 43% at the one Zn, and up to 17% too large at three O. With semicore potentials, which we tried afterwards, its median miss was 18%. We found none at In or H, or in a film.", "series": "Quadrupole couplings: single H atoms in oxygen vacancies in amorphous In–Ga–Zn oxide (In:Ga:Zn = 1:1:4)", "cell": {"name": "cell 6, site 108, from a later search", "atoms_with_no_defect": "In12 Ga12 Zn48 O84", "side_Å": 12.51, "film's_density_g/cm³": 5.7}, "charge": "−1", "hydrogen_is": "H on metal", "metals_about_the_vacant_site_in_the_perfect_film": "InZn2", "atoms_within_4_Å_of_the_defect_or_described_below,_by_their_numbers_in_this_cell,_xyz_in_Å": "the vacant site: -0.01 -1.04 -1.42; H 155: 0.00 0.00 0.00; Zn 70: -1.31 -1.20 -0.56; Zn 45: 0.55 -2.69 -1.63; In 9: -0.36 -0.63 -3.16; In 1: 1.28 -0.72 1.12; Zn 43: -0.97 1.90 0.85; Zn 29: 1.18 1.52 -1.35; O 76: 2.43 0.81 0.04; O 135: -0.46 -2.07 1.44; O 82: -2.53 0.32 -0.48; O 91: -0.53 2.38 -0.96; O 101: 1.40 0.57 -3.03; O 111: 2.22 -2.37 -0.32; O 93: -1.07 0.87 2.51; O 151: 1.95 -2.75 -2.99; O 79: -2.49 -2.79 -0.49; Zn 41: -1.31 -0.98 2.88; Zn 27: -2.11 1.73 -1.88; O 127: -1.90 0.72 -3.54; O 138: 1.73 0.42 2.94; O 74: 0.87 2.99 1.47; O 116: -0.21 -4.52 -1.57; O 85: 0.00 -1.49 -5.00; Ga 16: 3.35 -2.62 -1.83; In 4: 2.74 2.01 1.83; Zn 68: -2.18 -4.28 -1.73; O 128: 2.26 -2.13 2.41", "about_this_form": ["Its H is bonded as at charge +1, and metals nearby trap the two further electrons. Except in Ga-rich films with no In, such forms nearly always lie over their site's form at +1 in HSE06, even with the Fermi level at the conduction edge."], "nuclei": [{"nucleus": "²H of atom 155", "is": "an H on metal", "neighbours_(and_how_many_O_each_metal_has)": "In at 1.85 Å (5 O), Zn at 1.87 Å (3 O); nearest O at 2.56 and 2.57 Å", "C_Q_MHz": {"r²SCAN": 0.036, "LAK": 0.038, "HSE06": 0.037}, "η": {"r²SCAN": 0.65, "LAK": 0.65, "HSE06": 0.67}}, {"nucleus": "¹⁷O of atom 101", "is": "the most changed O within 4 Å", "neighbours_(and_how_many_O_each_metal_has)": "Ga at 1.85 Å (4 O), Zn at 1.94 Å (4 O), In at 2.13 Å (3 O)", "from_the_defect_Å": 2.68, "in_the_perfect_film": "Ga at 1.90 Å (4 O), Zn at 2.03 Å (4 O), Zn at 2.14 Å (4 O), In at 2.17 Å (4 O)", "moved_from_there_Å": 0.51, "in_the_perfect_film_in_r²SCAN": {"C_Q_MHz": 3.64, "η": 0.3}, "C_Q_MHz": {"r²SCAN": 4.69, "LAK": 4.31, "HSE06": 4.9}, "η": {"r²SCAN": 0.84, "LAK": 0.87, "HSE06": 0.84}}, {"nucleus": "¹¹⁵In of atom 1", "is": "the nearest metal to an H on metal", "neighbours": "O at 2.15, 2.19, 2.19, 2.24 and 2.38 Å; H at 1.85 Å; nearest metal Ga at 3.10 Å", "from_the_defect_Å": 1.85, "in_the_perfect_film": "O at 2.07, 2.09, 2.14, 2.23 and 2.28 Å; nearest metal Ga at 3.05 Å", "moved_from_there_Å": 0.22, "in_the_perfect_film_in_r²SCAN": {"C_Q_MHz": -276, "η": 0.3}, "C_Q_MHz": {"r²SCAN": 250, "LAK": 248, "HSE06": 262}, "η": {"r²SCAN": 0.95, "LAK": 0.96, "HSE06": 0.94}}, {"nucleus": "¹¹⁵In of atom 9", "is": "a metal with a share of the trapped electrons", "neighbours": "O at 2.06, 2.09 and 2.13 Å; nearest metal Zn at 2.72 Å", "from_the_defect_Å": 1.82, "in_the_perfect_film": "O at 2.01, 2.05, 2.07 and 2.17 Å; nearest metal Zn at 2.96 Å", "moved_from_there_Å": 0.53, "s_electrons_gained_in_r²SCAN": 0.1, "in_the_perfect_film_in_r²SCAN": {"C_Q_MHz": 280, "η": 0.42}, "C_Q_MHz": {"r²SCAN": -178, "LAK": -194, "HSE06": -195}, "η": {"r²SCAN": 0.75, "LAK": 0.67, "HSE06": 0.71}}], "other_atoms_within_4_Å": {"columns": "the atom (and its neighbours), its distance from the defect in Å, C_Q in MHz in the perfect film in r²SCAN, the same here in r²SCAN, LAK and HSE06, and η here in r²SCAN", "rows": ["Zn 70 (3 O and 1 H, was 4 O) 1.57 22.8 20.2 20.6 20.5 0.48", "Zn 45 (3 O, was 4 O) 1.76 20.8 17.7 18.4 18.3 0.31", "Zn 43 (4 O) 2.30 -30.1 -30.6 -31.2 -31.9 0.61", "Zn 29 (4 O) 2.35 -18.6 13.2 13.4 13.3 0.73", "O 76 (In2Zn2) 2.56 -2.42 -1.76 -1.69 -1.85 0.15", "O 135 (In3Zn2, was In2Zn2) 2.57 2.77 1.55 1.44 1.68 0.78", "O 82 (GaZn2) 2.59 4.74 4.21 3.93 4.36 0.48", "O 91 (Zn4) 2.62 2.01 1.32 1.32 1.33 0.45", "O 111 (InGa2Zn) 2.83 2.49 3.28 3.03 3.48 0.26", "O 93 (Zn4) 2.86 -3.03 -2.96 -2.85 -3.01 0.33", "O 151 (GaZn2) 3.04 4.39 4.76 4.42 4.95 0.42", "O 79 (InZn3) 3.17 -1.90 -1.60 -1.55 -1.62 0.24", "Zn 41 (4 O) 3.31 -21.7 -23.4 -23.8 -24.5 0.80", "Zn 27 (4 O) 3.32 11.6 15.1 15.3 15.3 0.54", "O 127 (InZn2) 3.34 -4.74 3.31 3.01 3.50 0.93", "O 138 (In2Zn2) 3.44 -3.27 -3.24 -3.15 -3.35 0.64", "O 74 (InZn3) 3.45 -2.39 -2.47 -2.36 -2.66 0.92", "O 116 (Zn4) 3.49 1.17 0.90 0.87 0.91 0.87", "O 85 (InGaZn) 3.61 5.06 4.72 4.34 4.95 0.86", "Ga 16 (4 O) 3.74 14.6 12.9 13.0 13.5 0.98", "In 4 (5 O, was 6 O) 3.86 192 168 166 176 0.58", "Zn 68 (4 O) 3.91 12.6 -12.7 -13.0 -13.2 0.83", "O 128 (In2GaZn) 3.93 -2.24 -2.41 -2.32 -2.43 0.53"]}, "run_times": ["r²SCAN ground state, with core levels and field gradients, in VASP, 2 runs (156 atoms): 409 to 728 s each on 16 vCPUs (Intel Xeon).", "LAK ground state, with core levels and field gradients, in VASP (156 atoms): 691 s on 16 vCPUs (AMD EPYC).", "HSE06 ground state, with core levels and field gradients, in VASP (156 atoms): 3,406 s on 16 vCPUs (Intel Xeon)."]}